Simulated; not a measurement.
{"formula": "Cs2ReI4Cl2", "space_group": "C2/m", "property": "effective masses", "method": {"name": "r²SCAN+rVV10 without spin–orbit coupling or phonons, as the bare bands' conductivity masses, averaged over each edge's carriers at 300 K", "program": "The DFT code and BoltzTraP2 26.3.1"}, "notes": ["A carrier's mass is the harmonic mean over directions.", "The distance to the next band is the least at one k-point, among the states within 0.1 eV of the edge.", "Spin–orbit coupling on its heavy atoms can change the masses markedly.", "The moments are held in their order, which a real crystal may have lost at 300 K. Another order, even of nearly the same energy, can halve or double a heavy mass.", "Values are capped at 50 mₑ. A heavier mass is only rough, and the interpolation's noise can make it far too light.", "The remaining notes are on the crystal's structure and ground state.", "Without a U, the gap in r²SCAN+rVV10 of a compound with moments on an open d shell can be several times too narrow.", "With spin–orbit coupling a gap in r²SCAN+rVV10 is usually too narrow, so it needn't be nearer the real one than the gap without.", "The magnetic orders were compared without spin–orbit coupling, which is strong on Re, and can change which is lowest.", "r²SCAN+rVV10 can choose the wrong magnetic order, or give one to a crystal that really has none."], "caution": "Some of these results are doubtful; see the notes after them.", "structure": {"cell": {"a": 10.78, "b": 11.277, "c": 7.792, "beta": 133.85}, "sites": [["Cs", "4h", 0, 0.2287, 0.5], ["Re", "2a", 0, 0, 0], ["I", "4g", 0, 0.2432, 0], ["I", "4i", 0.2686, 0, 0.4857], ["Cl", "4i", 0.1983, 0, 0.9596]], "relaxed_in": "r²SCAN+rVV10", "starting_structure": "a calculated one from the Alexandria database"}, "values": {"electron_mass_mₑ": 6.4, "electron_masses_by_direction_mₑ": {"normal to the ab plane": 4.3, "along b": 4.4, "along a": "over 50"}, "electron_density_of_states_mass_mₑ": 7.2, "effective_density_of_conduction_states_at_300_K_per_cm3": 4.9e+20, "distance_to_the_next_conduction_band_of_its_spin_eV": 0.03, "hole_mass_mₑ": 0.96, "hole_masses_by_direction_mₑ": {"normal to the ab plane": 0.64, "along b": 0.67, "along a": 10}, "hole_density_of_states_mass_mₑ": 1.6, "effective_density_of_valence_states_at_300_K_per_cm3": 5.1e+19, "distance_to_the_next_valence_band_of_its_spin_eV": 0.02}, "ground_state": {"method": "r²SCAN+rVV10", "program": "dft", "energy_above_hull_meV_per_atom": 22, "magnetic_order": "antiferromagnetic"}, "notes_on_the_results": {"notes": ["Electrons: 4.33 mₑ normal to the ab plane, 4.44 along b and 70 along a, with a harmonic mean of 6.37. Their density-of-states mass, with all bands and valleys, is 7.24 mₑ. At the edge's own wavevector, the next band of its spin lies 0.27 eV higher. Among the states within 0.1 eV of the edge, that vertical distance falls to about 0.03 eV.", "The magnetic cell is twice as large as the crystal's primitive cell. That folds the bands, so the next band can be the same one, brought from another wavevector."], "on_the_method": {"known_error": "We have no test on magnets or on bands as narrow as its electrons', whose masses depend strongly on the functional, and whose real carriers often hop as small polarons."}}, "run_times": {"this_property": ["r²SCAN+rVV10 single point with band energies, 6 runs (18 atoms, 64 k-points, spin-polarised): from 35 s (bands at 1 k-point) to 3.2 min (bands at 320 k-points) on 16 vCPUs, summing to 11 min.", "BoltzTraP2, band interpolation and Boltzmann transport (18 atoms, 16 bands, 576 irreducible k-points): 7 s on 4 vCPUs (AMD EPYC).", "Together these used 2.9 vCPU-hours."]}}